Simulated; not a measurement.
{"fragment": "SiH2OH", "formula": "SiH3O", "face": "CsCl-type RuSi(110)", "about": "Part of a network of reactions for the thermal atomic layer deposition of RuSi on itself. The slab was cut from the crystal at rev-vdW-DF2's lattice (a = 2.931 Å), and is 6.3 Å thick, with its lowest 50% of atoms held and Ru and Si outermost. In rev-vdW-DF2 it had the lowest surface energy of 8 endings of 5 low-index faces that aren't polar, each in its smallest cell, at chemical potentials midway between those of the film's equilibria with its two neighbouring solids. In rev-vdW-DF2's tests of this slab with Cl, CO and an adatom, a finer k-mesh than the energies' moved an energy of adsorption by up to 0.03 eV (1.5%), a wider cell (where the site was the same) by 0.02 eV (1.1%), and more held layers by 0.04 eV (2.2%), where the percentages are of those energies' mean size. The film is taken to be this form of the crystal, though it may grow in another, or be amorphous.", "method": "Plane-wave PAW DFT. rev-vdW-DF2 made the structures and vibrations, from starts that learned potentials proposed, and r²SCAN+rVV10, optB88-vdW and RPBE are single points on those structures. optB88-vdW is close kin to rev-vdW-DF2, so their agreement shows little, and RPBE has no dispersion, so it binds large fragments too weakly. A star marks what is adsorbed. Each fragment is alone in its cell on a clean face, where a film that grows is crowded and rough. Energies are electronic, with no zero-point energy unless they say so. The slab is Ru32Si32, with its lowest 32 atoms held, in a cell of 0.97 nm² by 22.5 Å, with a dipole correction. Its k-mesh is 2×2 shifted for structures and 3×3 for energies, which are extrapolated from a Gaussian smearing of 0.2 eV. Each energy had a search for lower electronic states. rev-vdW-DF2's also tested for a magnet, and the other methods have spin only where it found one. Free molecules and solids were relaxed in rev-vdW-DF2 too, in cells and meshes of their own, and each method has one cutoff for them and the slab. Atoms count as bonded within 1.22 times the sum of their covalent radii plus 0.1 Å, and hollows of different stacking aren't told apart. Wavenumbers are with the slab held still, so by the reduced mass the stretch of a bond to one of its atoms is too low, by up to about half where that atom is much the lighter.", "search": "The learned potential PET-MAD relaxed 40 starts, which were made by docking it at random sites. It then tried 16 changes to the lowest. Another learned potential relaxed 96 more starts. DFT relaxed 2 of the proposed structures.", "known_errors": ["Against 9 binding energies of H, O and small molecules on Ru, Rh and Ir, derived from measurements, the mean absolute error was 0.33 eV (29% of the mean size) in rev-vdW-DF2, 0.49 (43%) in r²SCAN+rVV10, 0.33 (29%) in optB88-vdW and 0.29 (25%) in RPBE. In rev-vdW-DF2, all of them were too strong. RPBE's error is mostly that of NH₃ and two alkanes, which it binds too weakly or not at all. In rev-vdW-DF2, 7 differences between them of over 0.2 eV (0.61 on average) were 25% off, and 100% had the right sign. So rev-vdW-DF2 missed our pass mark (0.2 eV and 25%, with differences under 50% off and 85% right in sign). Trends between faces are barely tested. No measured case had a halogen, a precursor or a large ligand, or was on Mo or a compound.", "A random 75 early fragments were searched again, about three times as hard and from another seed. In rev-vdW-DF2 that found a state over 0.1 eV lower (3% of a mean formation energy) in 6 of them, by at most 0.8 eV. The larger ones among them had had about 50 to 65 starts on PET-MAD, where later ones have 112."], "first_starts_that_became_something_else_on_PET-MAD": {"SiH2* + OH*": 1}, "formation_energy_eV": {"reaction": "H2O(g) + SiH4(g) → SiH2OH* + 1.5 H2(g)", "rev-vdW-DF2": -2.15, "r²SCAN+rVV10": -2.32, "optB88-vdW": -2.06, "RPBE": -1.43, "range": "0.89 eV, 45% of their mean size (0.26 eV without RPBE)", "signs": "agree"}, "in_rev-vdW-DF2": {"bonded": "Si to 2 Ru; H to 1 Ru", "bonds_to_the_slab_Å": {"Si3–Ru(s)": [2.4, 2.6], "H4–Ru(s)": [1.71]}, "own_bonds_Å": {"O1–H2": 0.97, "O1–Si3": 1.66, "Si3–H4": 1.78, "Si3–H5": 1.49}, "bader_charge_e": 0.18, "bader_charges_e": {"O1": -1.37, "H2": 0.56, "Si3": 2.02, "H4": -0.4, "H5": -0.63}, "work_function_eV": {"clean": 5.14, "with_it": 5.3}, "d_band_centre_of_the_bonded_atoms_when_clean_eV": -1.33, "largest_move_of_a_slab_atom_Å": 0.16, "wavenumbers_cm-1": "66 98 178 218 298 324 442 625 784 829 899 955 1660 2137 3667", "poses_and_their_eV_above_it_on_the_structures_mesh": [["Si to 2 Ru; H to 1 Ru", 0.0], ["Si to 2 Ru; H to 1 Ru", 0.06]], "structure_Å": "O1 0.00 0.00 3.09; H2 0.81 -0.42 2.76; Si3 -1.05 0.65 1.99; H4 -2.12 -0.75 1.71; H5 -2.04 1.32 2.90; Ru(s) -0.34 1.65 -0.07; Ru(s) -2.01 -0.72 0.01"}, "run_times": ["a search for a fragment's poses with the learned potential PET-MAD (69 atoms): 219 s on 16 vCPUs (Intel Xeon).", "relaxations with a learned potential, and not DFT (69 atoms): 14 s on one shared H100.", "rev-vdW-DF2 relaxation of a slab, 3 runs (64 to 69 atoms): 22 to 82 s each on 16 vCPUs (AMD EPYC).", "rev-vdW-DF2 single point on a slab, with a search for lower electronic states, 3 runs (64 to 69 atoms): 13 to 216 s each on 16 vCPUs (AMD EPYC).", "r²SCAN+rVV10 single point on a slab, with a search for lower electronic states, 2 runs (64 to 69 atoms): 57 to 105 s each on 16 vCPUs (AMD EPYC).", "optB88-vdW single point on a slab, with a search for lower electronic states, 2 runs (64 to 69 atoms): 25 to 45 s each on 16 vCPUs (AMD EPYC).", "RPBE single point on a slab, with a search for lower electronic states, 2 runs (64 to 69 atoms): 15 to 31 s each on 16 vCPUs (AMD EPYC).", "rev-vdW-DF2 force constants of an adsorbate by finite differences in the DFT code (69 atoms): 308 s on 16 vCPUs (AMD EPYC)."]}